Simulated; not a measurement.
{"material": "amorphous Ti₂Y₂O₇ on monolayer MoS₂", "family": "amorphous insulators on monolayer channels", "design": {"channel": "MoS2", "host": "Y", "guest": "Ti", "share": 0.5, "nitrogen": 0}, "what": "one periodic stack of amorphous Ti₂Y₂O₇ and monolayer MoS₂, with two interfaces", "formula": "Mo12Ti20Y20H8O74S24", "method": "A stack is periodic, with one perfect trigonal prismatic sheet of 12 formula units between the two faces of a film of the insulator. The film was melted and quenched alone by the learned potential PET-MAD, with every mass set to 25 u, and four hydrogens on each face, which extra anions balance (two H₂O in an oxide). Restraints kept it within 21 Å, the anions apart, and each hydrogen on an anion near its face. That potential, with D3's dispersion, laid the sheet on the film and set the stack's height. Then r²SCAN+rVV10 relaxed its atoms for up to about eight steps at Γ, and r²SCAN at one other k-point lined up the sheet and the film's middle by the potentials at their atoms. The insulator's edges are medians over 6 cells of the glass alone, which PET-MAD quenched and r²SCAN relaxed. They are from PBE0 with 1/ε∞ of exact exchange, in one snapshot of PET-MAD's zero-point and 300 K vibrations. The sheet is cut from the 2H crystal, as r²SCAN+rVV10 relaxes that. Its edges are the free sheet's in HSE06, each moved as spin–orbit coupling moves r²SCAN's. The code is our DFT code, but for the crystal, the spin–orbit shifts and the glass's ε∞, which are VASP's.", "check_against_measurements": {"summary": "This method failed its check, against 20 barriers for holes by photoemission on MoS₂ and WS₂ of one or more layers. A change of insulator was 1.31 eV off (root mean square), where 0.5 was allowed and predicting no change gives 1.28. The values were 1.0 eV off, and the worst, one each of TiO₂ and ZnO, 2.5 eV. Three changes of channel on silica were 0.95 eV off, against 0.57. Six conduction edges by internal photoemission were from 0.4 eV too low to 1.4 eV too high. These figures are from before hydrogen was tethered to the anions in the melt. The channel's gap, which the barrier for electrons subtracts, is unchecked, as are the density, the permittivity and the bonds.", "properties": {}}, "caveats": ["The barriers rest on the dipoles of the film's faces, which the potential and the assumed amount of hydrogen set, and the standard errors leave that out. The potential feels no long-range field, and nothing keeps a film unpolarised. So a stack's barriers are for the film's middle, between faces whose own can differ by 2 eV. An insulator that is grown on a sheet may meet it quite differently, and its screening of the sheet's gap isn't included.", "A stack has a gap if r²SCAN gives it over 0.3 eV at its one k-point. The others are averaged in, and the mean is unsound if they are the majority.", "By our own rule, a cell is partly crystallised if its cations' strongest Bragg peak is over half a perfect crystal's. Glassy ones have 0.15 to 0.4 of it, and some lie between.", "The hybrid's gaps of these glasses can miss those of real films by about 2 eV either way. Silica's is 9.9 eV against a measured 8.9 (Afanas'ev and Stesmans, 2000).", "The quick quench leaves defects in some films, such as molecules of water, or silicon with under four anions."], "against_photoemission": "This very pair wasn't compared. In the check's TiO₂ on monolayer MoS₂, the barrier for holes is within 0.1 eV of one group's measured value. In the check's TiO₂ on multilayer MoS₂, the barrier for holes is 2.49 eV above one group's measured value. Those two groups' measurements conflict by about 2.5 eV, once the calculated change with thickness is allowed for. This design may miss by another amount.", "this_stack": {"electron_barrier_ev": 2.483, "hole_barrier_ev": 0.65, "r2scan_gap_at_one_k_point_ev": 1.707}, "mean_of_all_stacks": {"electron_barrier_ev": 2.047, "hole_barrier_ev": 1.086, "percent_with_a_gap": 100.0}, "partly_crystallised": false, "strongest_bragg_peak_of_the_cations": 0.33, "closest_pair_across_without_hydrogen": {"atoms": "S–O", "angstrom": 2.75}, "hydrogens_on_no_anion": 0, "oxygens_with_two_or_more_hydrogens": 0, "quench_ps": 15.0, "structure_from_learned_potential": {"lattice_angstrom": [[11.0, 0.0, 0.0], [-5.5, 9.526, 0.0], [0.0, 0.0, 22.873]], "sites_fractional": [["Mo", 0.1741, 0.6783, 0.0718], ["S", 0.8421, 0.3446, 0.0034], ["S", 0.8392, 0.3421, 0.1391], ["Mo", 0.3406, 0.0108, 0.0704], ["S", 0.0076, 0.6764, 0.0033], ["S", 0.0076, 0.6783, 0.1394], ["Mo", 0.175, 0.1763, 0.0712], ["S", 0.8402, 0.843, 0.0041], ["S", 0.8437, 0.8447, 0.139], ["Mo", 0.3422, 0.5108, 0.0729], ["S", 0.0082, 0.1775, 0.0032], ["S", 0.0092, 0.1784, 0.1387], ["Mo", 0.5071, 0.8438, 0.0709], ["S", 0.1751, 0.5109, 0.0054], ["S", 0.173, 0.5105, 0.14], ["Mo", 0.5075, 0.3433, 0.072], ["S", 0.1744, 0.011, 0.0027], ["S", 0.1749, 0.0103, 0.1387], ["Mo", 0.6754, 0.6769, 0.0729], ["S", 0.3417, 0.3452, 0.0042], ["S", 0.3401, 0.3422, 0.1405], ["Mo", 0.8403, 0.0102, 0.071], ["S", 0.5101, 0.6765, 0.0056], ["S", 0.509, 0.6797, 0.1406], ["Mo", 0.6733, 0.1777, 0.07], ["S", 0.34, 0.8424, 0.0028], ["S", 0.3415, 0.8459, 0.139], ["Mo", 0.8408, 0.5101, 0.0716], ["S", 0.507, 0.179, 0.0027], ["S", 0.5074, 0.176, 0.1385], ["Mo", 0.0088, 0.8441, 0.0708], ["S", 0.6734, 0.5106, 0.0045], ["S", 0.6748, 0.5093, 0.1403], ["Mo", 0.0065, 0.3434, 0.0715], ["S", 0.6741, 0.0101, 0.0022], ["S", 0.6716, 0.0122, 0.1373], ["O", 0.413, 0.8624, 0.6731], ["Ti", 0.4176, 0.9775, 0.6187], ["Y", 0.6217, 0.2883, 0.5637], ["O", 0.1784, 0.633, 0.6076], ["Y", 0.2475, 0.0661, 0.5223], ["Y", 0.9202, 0.442, 0.8091], ["O", 0.16, 0.5968, 0.82], ["Ti", 0.1823, 0.1837, 0.7795], ["O", 0.3511, 0.4622, 0.6005], ["O", 0.8433, 0.9964, 0.361], ["Ti", 0.8146, 0.8033, 0.3712], ["O", 0.2358, 0.8708, 0.4747], ["O", 0.0007, 0.2471, 0.6456], ["O", 0.6811, 0.6488, 0.7738], ["O", 0.4603, 0.4438, 0.3143], ["Ti", 0.7201, 0.9914, 0.3052], ["O", 0.7545, 0.3851, 0.4816], ["Ti", 0.363, 0.3196, 0.6341], ["O", 0.7833, 0.2095, 0.8204], ["Y", 0.0587, 0.1295, 0.4012], ["Y", 0.0454, 0.8544, 0.8071], ["O", 0.3675, 0.2433, 0.7901], ["Y", 0.7644, 0.8756, 0.5055], ["Y", 0.0747, 0.9044, 0.6576], ["O", 0.2252, 0.9021, 0.5907], ["Ti", 0.0253, 0.1525, 0.5707], ["O", 0.0577, 0.3178, 0.316], ["O", 0.5232, 0.8592, 0.3116], ["O", 0.4123, 0.292, 0.5575], ["O", 0.2711, 0.4632, 0.4054], ["Y", 0.0719, 0.7506, 0.4074], ["O", 0.3703, 0.6033, 0.9045], ["O", 0.7221, 0.1466, 0.3189], ["O", 0.2487, 0.8903, 0.8388], ["O", 0.0264, 0.5356, 0.4022], ["O", 0.4139, 0.8446, 0.5501], ["O", 0.681, 0.4117, 0.7768], ["O", 0.1062, 0.3147, 0.5316], ["Ti", 0.7889, 0.1699, 0.6337], ["Ti", 0.0967, 0.6236, 0.6789], ["O", 0.4641, 0.1025, 0.5119], ["O", 0.0799, 0.0745, 0.8433], ["O", 0.1606, 0.1243, 0.6056], ["O", 0.8411, 0.3165, 0.584], ["Ti", 0.0955, 0.4261, 0.3801], ["O", 0.9804, 0.4508, 0.7131], ["O", 0.024, 0.3612, 0.8861], ["O", 0.998, 0.0441, 0.5026], ["O", 0.5559, 0.5077, 0.8627], ["O", 0.3051, 0.5721, 0.2932], ["O", 0.8081, 0.9902, 0.2378], ["O", 0.1583, 0.7866, 0.7218], ["Ti", 0.859, 0.6529, 0.563], ["Y", 0.7637, 0.575, 0.7005], ["Ti", 0.4053, 0.9005, 0.3563], ["O", 0.8282, 0.0357, 0.5882], ["O", 0.1326, 0.0249, 0.7379], ["Y", 0.5168, 0.2155, 0.7389], ["O", 0.7561, 0.9593, 0.8052], ["O", 0.9978, 0.9044, 0.4], ["O", 0.2632, 0.2106, 0.452], ["O", 0.4176, 0.135, 0.6504], ["O", 0.7715, 0.6569, 0.4961], ["Ti", 0.7048, 0.5009, 0.4343], ["O", 0.9108, 0.6342, 0.7842], ["Ti", 0.0998, 0.359, 0.7067], ["Ti", 0.4708, 0.952, 0.4797], ["O", 0.6495, 0.3582, 0.3787], ["Y", 0.9274, 0.1428, 0.8574], ["O", 0.6913, 0.7418, 0.3037], ["Y", 0.9865, 0.4268, 0.5085], ["Y", 0.4469, 0.4829, 0.7709], ["O", 0.5219, 0.4633, 0.4397], ["O", 0.9637, 0.2804, 0.428], ["Y", 0.3314, 0.4191, 0.5001], ["Y", 0.2395, 0.3443, 0.2728], ["O", 0.8306, 0.6406, 0.3823], ["Ti", 0.6683, 0.8027, 0.7546], ["O", 0.8024, 0.4665, 0.8868], ["Y", 0.7219, 0.2145, 0.4075], ["O", 0.9638, 0.6639, 0.6437], ["O", 0.6717, 0.7647, 0.4187], ["O", 0.2436, 0.5653, 0.7039], ["O", 0.7186, 0.5064, 0.6007], ["O", 0.0057, 0.6423, 0.5215], ["Y", 0.4702, 0.6461, 0.3644], ["Ti", 0.2066, 0.7309, 0.5354], ["O", 0.6108, 0.09, 0.6013], ["O", 0.858, 0.7494, 0.8712], ["Ti", 0.2035, 0.4912, 0.8653], ["O", 0.2524, 0.3918, 0.8196], ["Y", 0.4069, 0.6761, 0.626], ["Y", 0.4179, 0.2613, 0.3816], ["O", 0.8864, 0.8296, 0.5867], ["O", 0.4131, 0.7999, 0.4177], ["O", 0.6562, 0.0216, 0.4706], ["O", 0.4902, 0.7206, 0.7802], ["O", 0.618, 0.7752, 0.5752], ["O", 0.7245, 0.2119, 0.7032], ["O", 0.5184, 0.0219, 0.7762], ["Y", 0.3355, 0.7932, 0.7727], ["Ti", 0.7456, 0.8526, 0.6381], ["O", 0.8546, 0.8238, 0.6977], ["Ti", 0.6999, 0.0803, 0.7628], ["O", 0.0204, 0.2358, 0.7682], ["O", 0.22, 0.5915, 0.5019], ["O", 0.2279, 0.8287, 0.3376], ["O", 0.5141, 0.4015, 0.6854], ["O", 0.5916, 0.7021, 0.679], ["O", 0.4747, 0.0687, 0.3959], ["O", 0.2231, 0.1882, 0.3305], ["O", 0.2471, 0.3143, 0.7039], ["Ti", 0.7249, 0.5584, 0.8392], ["O", 0.7192, 0.9706, 0.6945], ["H", 0.7159, 0.7496, 0.2629], ["H", 0.551, 0.4836, 0.2958], ["H", 0.8701, 0.0741, 0.2164], ["H", 0.2907, 0.6361, 0.2697], ["H", 0.4446, 0.5823, 0.8947], ["H", 0.832, 0.7812, 0.9056], ["H", 0.3117, 0.98, 0.856], ["H", 0.7364, 0.3797, 0.9053]]}, "structure_after_r2scan": {"lattice_angstrom": [[11.0, 0.0, 0.0], [-5.5, 9.526, 0.0], [0.0, 0.0, 22.873]], "sites_fractional": [["Mo", 0.1811, 0.6852, 0.0786], ["S", 0.8481, 0.3518, 0.0098], ["S", 0.8478, 0.3511, 0.1469], ["Mo", 0.3482, 0.0182, 0.0779], ["S", 0.0143, 0.6838, 0.0096], ["S", 0.0145, 0.6854, 0.1466], ["Mo", 0.1819, 0.1843, 0.0776], ["S", 0.8469, 0.8507, 0.0101], ["S", 0.8488, 0.8504, 0.146], ["Mo", 0.348, 0.5189, 0.079], ["S", 0.0138, 0.1842, 0.0095], ["S", 0.0165, 0.1861, 0.1452], ["Mo", 0.5145, 0.8511, 0.0784], ["S", 0.181, 0.5184, 0.011], ["S", 0.1802, 0.5181, 0.1471], ["Mo", 0.515, 0.3515, 0.0789], ["S", 0.1819, 0.018, 0.0091], ["S", 0.1813, 0.0178, 0.1461], ["Mo", 0.681, 0.6841, 0.079], ["S", 0.3492, 0.3534, 0.0103], ["S", 0.3465, 0.3503, 0.1473], ["Mo", 0.8475, 0.0173, 0.0785], ["S", 0.5152, 0.6843, 0.011], ["S", 0.5148, 0.6855, 0.1476], ["Mo", 0.6814, 0.1851, 0.0781], ["S", 0.3479, 0.8507, 0.0098], ["S", 0.3481, 0.8522, 0.1467], ["Mo", 0.848, 0.5179, 0.0784], ["S", 0.5152, 0.1861, 0.0099], ["S", 0.5148, 0.1841, 0.1466], ["Mo", 0.015, 0.8511, 0.0776], ["S", 0.6809, 0.518, 0.0105], ["S", 0.6819, 0.5177, 0.1472], ["Mo", 0.0141, 0.3519, 0.0782], ["S", 0.6813, 0.0178, 0.0097], ["S", 0.6806, 0.0182, 0.146], ["O", 0.4106, 0.8537, 0.6694], ["Ti", 0.4024, 0.9757, 0.622], ["Y", 0.6178, 0.2974, 0.5487], ["O", 0.1748, 0.6336, 0.6036], ["Y", 0.23, 0.0569, 0.5199], ["Y", 0.9161, 0.4442, 0.8077], ["O", 0.1576, 0.5955, 0.8192], ["Ti", 0.1737, 0.179, 0.7788], ["O", 0.3548, 0.4553, 0.6004], ["O", 0.8247, 0.9913, 0.3727], ["Ti", 0.8156, 0.7943, 0.3706], ["O", 0.2288, 0.8728, 0.4683], ["O", 0.9846, 0.2416, 0.6435], ["O", 0.6724, 0.6411, 0.7691], ["O", 0.4737, 0.4608, 0.3224], ["Ti", 0.7328, 0.9856, 0.3054], ["O", 0.7755, 0.3888, 0.4736], ["Ti", 0.3549, 0.3083, 0.6367], ["O", 0.7775, 0.2087, 0.8157], ["Y", 0.059, 0.13, 0.3989], ["Y", 0.0401, 0.8538, 0.8098], ["O", 0.3594, 0.239, 0.789], ["Y", 0.757, 0.8754, 0.5002], ["Y", 0.0703, 0.9024, 0.6575], ["O", 0.2175, 0.8989, 0.5869], ["Ti", 0.0123, 0.1456, 0.5692], ["O", 0.0714, 0.2852, 0.3235], ["O", 0.5313, 0.8515, 0.3049], ["O", 0.3969, 0.2634, 0.5627], ["O", 0.2854, 0.4693, 0.4092], ["Y", 0.0845, 0.7576, 0.3948], ["O", 0.3572, 0.5831, 0.9109], ["O", 0.7315, 0.1417, 0.3116], ["O", 0.2478, 0.8885, 0.8358], ["O", 0.0483, 0.5467, 0.3873], ["O", 0.4118, 0.8626, 0.5433], ["O", 0.6816, 0.4099, 0.777], ["O", 0.1071, 0.3123, 0.5337], ["Ti", 0.7703, 0.1656, 0.6275], ["Ti", 0.0903, 0.6195, 0.6747], ["O", 0.4604, 0.1245, 0.4881], ["O", 0.074, 0.0739, 0.8443], ["O", 0.1416, 0.1118, 0.6045], ["O", 0.8315, 0.3129, 0.5786], ["Ti", 0.1156, 0.4321, 0.3765], ["O", 0.9734, 0.448, 0.7118], ["O", 0.0171, 0.358, 0.8858], ["O", 0.99, 0.0417, 0.4989], ["O", 0.548, 0.5023, 0.8593], ["O", 0.2695, 0.5506, 0.3037], ["O", 0.8576, 0.0127, 0.2454], ["O", 0.1551, 0.7821, 0.7171], ["Ti", 0.8599, 0.6569, 0.5588], ["Y", 0.7578, 0.5681, 0.6972], ["Ti", 0.4152, 0.9053, 0.3444], ["O", 0.8109, 0.0319, 0.5834], ["O", 0.1123, 0.0143, 0.7397], ["Y", 0.5118, 0.2101, 0.741], ["O", 0.7518, 0.9553, 0.8009], ["O", 0.0024, 0.9064, 0.3893], ["O", 0.2544, 0.2109, 0.4538], ["O", 0.374, 0.1019, 0.664], ["O", 0.7905, 0.6681, 0.4878], ["Ti", 0.7173, 0.4982, 0.4313], ["O", 0.9078, 0.6372, 0.7828], ["Ti", 0.0881, 0.3531, 0.7037], ["Ti", 0.467, 0.9617, 0.4714], ["O", 0.6579, 0.3593, 0.3745], ["Y", 0.9197, 0.1411, 0.853], ["O", 0.7185, 0.7621, 0.2982], ["Y", 0.9942, 0.4277, 0.5089], ["Y", 0.4381, 0.4784, 0.7685], ["O", 0.5358, 0.4328, 0.4562], ["O", 0.9748, 0.2933, 0.4268], ["Y", 0.3338, 0.4116, 0.502], ["Y", 0.26, 0.3326, 0.2806], ["O", 0.8394, 0.64, 0.3756], ["Ti", 0.6607, 0.7971, 0.7503], ["O", 0.8029, 0.4732, 0.8869], ["Y", 0.7381, 0.215, 0.4009], ["O", 0.9563, 0.6608, 0.6405], ["O", 0.6601, 0.7417, 0.4156], ["O", 0.2346, 0.5572, 0.6993], ["O", 0.7122, 0.5081, 0.5923], ["O", 0.0072, 0.6405, 0.5196], ["Y", 0.467, 0.6536, 0.3638], ["Ti", 0.2063, 0.7361, 0.5306], ["O", 0.5868, 0.1056, 0.5971], ["O", 0.8461, 0.7492, 0.8705], ["Ti", 0.1965, 0.486, 0.8647], ["O", 0.244, 0.3879, 0.818], ["Y", 0.3987, 0.6698, 0.6195], ["Y", 0.4272, 0.2417, 0.3937], ["O", 0.8792, 0.83, 0.5826], ["O", 0.4096, 0.8068, 0.4098], ["O", 0.6531, 0.0267, 0.4665], ["O", 0.484, 0.7141, 0.7791], ["O", 0.6085, 0.7676, 0.5693], ["O", 0.7142, 0.2062, 0.699], ["O", 0.5146, 0.0148, 0.7737], ["Y", 0.3302, 0.7877, 0.7686], ["Ti", 0.7355, 0.8466, 0.6336], ["O", 0.841, 0.8153, 0.6927], ["Ti", 0.696, 0.0763, 0.7583], ["O", 0.0133, 0.2299, 0.7659], ["O", 0.2275, 0.5965, 0.501], ["O", 0.2387, 0.8378, 0.3243], ["O", 0.5117, 0.3912, 0.6847], ["O", 0.58, 0.6991, 0.6752], ["O", 0.4886, 0.0715, 0.3829], ["O", 0.2479, 0.1795, 0.3348], ["O", 0.2393, 0.3089, 0.7031], ["Ti", 0.7176, 0.5558, 0.8364], ["O", 0.7109, 0.9665, 0.6903], ["H", 0.756, 0.7711, 0.2592], ["H", 0.5653, 0.4846, 0.3078], ["H", 0.9027, 0.1107, 0.2358], ["H", 0.247, 0.6067, 0.2785], ["H", 0.4331, 0.5668, 0.8981], ["H", 0.8036, 0.7869, 0.8959], ["H", 0.3172, 0.9796, 0.85], ["H", 0.74, 0.3837, 0.9045]]}, "definitions": "The barrier for holes is the channel's valence edge less the insulator's, and that for electrons is the insulator's conduction edge less the channel's. By our own rule, the glass's valence edge passes over one filled level for every 20 anions, which in oxides usually puts it 0.2 to 0.7 eV under the highest, and with nitrogen can put it further. Its conduction edge passes over up to as many empty levels that are spread over fewer than ten atoms.", "run_times": ["r²SCAN and HSE06 on the channel in our DFT code, 2 runs (3 to 12 atoms): 8 to 30 s each on 16 vCPUs (AMD EPYC, Intel Xeon).", "melt, quench and vibrations of the glass with PET-MAD, 6 runs (99 atoms): 2,020 to 2,360 s each on 4 vCPUs (AMD EPYC).", "r²SCAN relaxation of the glass in our DFT code, 6 runs (99 atoms): 101 to 805 s each on 16 vCPUs (AMD EPYC, Intel Xeon).", "levels of the glass in our DFT code, once with HSE06 and twice with dielectric-dependent PBE0, 6 runs (99 atoms): 215 to 1,195 s each on 16 vCPUs (AMD EPYC, Intel Xeon).", "melt and quench of the film with PET-MAD, 16 runs (122 atoms): 1,054 to 2,323 s each on 4 vCPUs (AMD EPYC, Intel Xeon).", "relaxation of the sheet on the film with PET-MAD and D3, 16 runs (158 atoms): 390 to 633 s each on 4 vCPUs (AMD EPYC, Intel Xeon).", "r²SCAN+rVV10 relaxation of the stack in our DFT code, 16 runs (158 atoms): 59 to 191 s each on 16 vCPUs (AMD EPYC, Intel Xeon)."]}